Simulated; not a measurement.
{"formula": "Rb2FeSnCl6", "space_group": "Immm", "property": "effective masses", "method": {"name": "r²SCAN+U+rVV10 without spin–orbit coupling or phonons, as the bare bands' conductivity masses, averaged over each edge's carriers at 300 K", "program": "The DFT code and BoltzTraP2 26.3.1", "known_error": "We have no test on magnets, whose masses depend strongly on the functional and the U."}, "notes": ["A carrier's mass is the harmonic mean over directions.", "The distance to the next band is the least at one k-point, among the states within 0.1 eV of the edge.", "The masses are averaged over magnetic domains.", "Spin–orbit coupling on its heavy atoms can change the masses markedly.", "The moments are held in their order, which a real crystal may have lost at 300 K. Another order, even of nearly the same energy, can halve or double a heavy mass.", "These masses can depend strongly on the U, and with the same U two codes differed by a quarter in one of our tests. Real carriers in such a crystal may hop as small polarons, which are left out.", "The remaining notes are on the crystal's structure and ground state.", "In our tests on five chlorides and bromides, the gap in r²SCAN with a U was up to 1.5 eV too narrow.", "r²SCAN+U+rVV10 can choose the wrong magnetic order, or give one to a crystal that really has none.", "With a U, an order of the d orbitals can distort a crystal far more than it really does."], "values": {"electron_mass_mₑ": 2.0, "electron_masses_by_direction_mₑ": {"along a": 1.4, "along c": 2.5, "along b": 2.7}, "electron_density_of_states_mass_mₑ": 2.4, "effective_density_of_conduction_states_at_300_K_per_cm3": 9.6e+19, "distance_to_the_next_conduction_band_of_its_spin_eV": 0.16, "hole_mass_mₑ": 0.99, "hole_masses_by_direction_mₑ": {"along a": 0.97, "along b": 1.0, "along c": 1.0}, "hole_density_of_states_mass_mₑ": 1.8, "effective_density_of_valence_states_at_300_K_per_cm3": 6.3e+19, "distance_to_the_next_valence_band_of_its_spin_eV": 0.38}, "structure": {"cell": {"a": 7.336, "b": 7.4, "c": 10.467}, "sites": [["Rb", "4i", 0, 0, 0.2486], ["Fe", "2b", 0, 0.5, 0.5], ["Sn", "2d", 0.5, 0, 0.5], ["Cl", "4j", 0.5, 0, 0.2373], ["Cl", "8n", 0.2645, 0.2359, 0]], "relaxed_in": "r²SCAN+U+rVV10 (U = 2.5 eV on Fe)", "starting_structure": "a calculated one from the Alexandria database"}, "ground_state": {"method": "r²SCAN+U+rVV10", "program": "dft", "energy_above_hull_meV_per_atom": 43, "magnetic_order": "antiferromagnetic"}, "notes_on_the_results": {"notes": ["The magnetic cell is twice as large as the crystal's primitive cell. That folds the bands, so the next band can be the same one, brought from another wavevector.", "The remaining notes are on the crystal's structure and ground state.", "The crystal's structure is within 0.1 Å of space group Fm-3m.", "The crystal's relaxation began in space group Fm-3m with 10 atoms in the primitive cell, and didn't keep that symmetry."]}, "run_times": {"this_property": ["r²SCAN+U+rVV10 single point with band energies, 7 runs (20 atoms, 64 k-points, spin-polarised): from 17 s (bands at 1 k-point) to 4.5 min (bands at 320 k-points) on 16 vCPUs (Intel Xeon), summing to 12 min.", "BoltzTraP2, band interpolation and Boltzmann transport (20 atoms, 10 bands, 555 irreducible k-points): 13 s on 4 vCPUs (AMD EPYC).", "Together these used 3.1 vCPU-hours."]}}